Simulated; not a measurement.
{"material": "amorphous SiO₂/largely crystalline HfO₂ with an oxide layer of 75% Rb and 25% Nb", "family": "dipole layers between amorphous silica and largely crystalline hafnia", "design": {"dopant": "Nb", "codopant": "Rb", "share": 75}, "added_cations_1e14_per_cm2": {"Nb": 1.81, "Rb": 5.44}, "method": "Learned potentials made this structure. NEP89 quenched the two films, and PET-MAD relaxed them, and then, with every mass set to 25 u, melted the middle of the stack at 5000 K, held it at 3200 K for 4.5 ps, cooled it to 1400 K in 9 ps and then to 100 K, and relaxed it. r²SCAN at 500 eV (PAW, Γ point, dipole correction) then relaxed it for up to 12 steps, towards 0.12 eV/Å. Atoms tagged 0 stayed where the potentials put them, and those tagged 2 moved as one body. The undoped stacks' and crystalline oxides' values were calculated beforehand in the DFT code, with the same PAW files. A threshold shift is the vacuum step of a blank, which is the same stack with a layer of HfO₂, less this stack's.", "check_against_measurements": "This method missed its check: for six elements, differences between mean shifts were 0.32 V off, where 0.25 was allowed and predicting no change gives 0.44. That supports a large change's direction, and not its size. The other quantities are unchecked. No measured shift was compared for Nb. No measured shift was compared for Rb.", "limits": "There is no silicon channel, gate metal or fixed charge, and the layer was put at the interface by hand. The potentials have no explicit long-range electrostatics. PET-MAD's energies favour large dipoles more than r²SCAN's do, so it probably exaggerates differences between layers. The slab's free faces can set its gap. The melt's height is fixed by an assumed volume for each oxide, which the added thickness mostly repeats.", "note": "This is one small glass. Its step scatters from glass to glass by 0.6 to 1.2 V, depending on the layer, so only the mean of many is a prediction. A state's shares are as the DFT code divides it among the atoms, and another division would give other shares.", "zero_of_the_shifts": "The blank only adds HfO₂ to HfO₂, which should shift nothing, yet its vacuum step lies 0.26 ± 0.05 V from that of the stack with no layer, for an unknown cause. So the zero of these shifts is unsure by about that much, and those from the blank were mostly more negative than the measured ones.", "threshold_shift_of_all_cells_V": {"mean": -1.664, "standard_error": 0.115, "cells": 126, "mean_from_the_stack_with_no_layer": -1.396}, "r2SCAN": {"vacuum_step_hafnia_less_silica_eV": -0.429, "slab_gap_eV": 3.149, "highest_filled_state_shares": {"Si": 0.0, "O": 0.91, "Hf": 0.06, "Nb": 0.0, "Rb": 0.03}, "lowest_empty_state_shares": {"Si": 0.01, "O": 0.32, "Hf": 0.02, "Nb": 0.63, "Rb": 0.01}, "threshold_shift_V": -1.044, "largest_force_left_eV_per_angstrom": 0.552, "dopants": {"Nb": {"effective_coordination_number": 4.6, "oxygen_bond_angstrom": 1.911, "share_of_its_oxygens_on_Si": 0.11, "share_of_its_oxygens_on_Hf": 0.78}, "Rb": {"effective_coordination_number": 4.62, "oxygen_bond_angstrom": 2.856, "share_of_its_oxygens_on_Si": 0.58, "share_of_its_oxygens_on_Hf": 0.38}}, "Si_O_Si_bridges": 46, "oxygens_on_one_Si": 4, "O_O_bonds": 0}, "structure_from_the_learned_potentials": {"cell_angstrom": [10.5, 10.5, 30.0], "elements": "Si Si O O O O O Si O O Si O O O Si O O O Si O O Si Si O O O O Si O O O O Si O Si O Si O Si O O O O O Si O Si Si Si O O Si Si O O O O O O Si O O O O O Si O Si Si O Si O O O O Hf O Hf Hf Hf O O O O O O Hf Hf Hf O O O Hf Hf Hf O O O O O Hf O O O O Hf Hf O O Hf O Hf O O O Hf Hf O O O Hf Hf O O Hf O Hf Hf O Hf O Hf O O O O O O O O O O O O Nb Nb O Rb Rb O Rb O Rb O O Rb O O O Rb", "tags": "0001110101000000110010010001101100011110110111111000000001011011000101102221221221121121121221121121222211112222121212121211112221221111111122221111111111111111", "positions_angstrom": [[7.484, 8.54, 6.463], [7.099, 0.85, 6.451], [1.597, 6.34, 6.12], [5.275, 0.566, 12.436], [5.348, 4.385, 12.35], [8.414, 9.337, 11.847], [4.735, 9.194, 9.129], [2.022, 8.882, 11.941], [6.748, 2.186, 5.585], [9.981, 0.981, 11.512], [2.865, 2.581, 6.588], [6.34, 3.605, 7.695], [8.898, 7.745, 6.509], [1.711, 3.65, 6.151], [1.023, 4.974, 6.762], [5.766, 0.5, 7.351], [4.218, 6.471, 11.064], [8.08, 4.478, 12.189], [5.43, 6.338, 6.226], [4.28, 2.982, 5.947], [6.708, 2.405, 11.281], [6.027, 9.98, 8.601], [9.657, 0.68, 8.281], [10.492, 3.342, 11.565], [5.428, 6.012, 7.841], [2.886, 7.628, 8.077], [1.308, 4.886, 8.364], [3.991, 5.04, 11.563], [1.459, 6.256, 10.623], [9.919, 5.189, 6.57], [6.562, 0.193, 9.969], [0.032, 5.607, 12.716], [6.574, 5.019, 8.478], [10.076, 2.051, 9.076], [5.82, 3.424, 6.154], [1.812, 1.923, 10.454], [5.719, 1.146, 10.986], [3.915, 0.696, 14.783], [1.553, 6.094, 12.237], [6.456, 7.503, 5.796], [4.366, 1.488, 10.185], [9.658, 5.227, 10.181], [7.07, 8.876, 8.011], [1.94, 7.524, 12.859], [6.667, 4.006, 11.478], [6.567, 4.781, 10.061], [9.623, 4.691, 11.699], [4.358, 10.174, 13.515], [9.63, 9.918, 11.086], [3.097, 2.569, 8.187], [2.08, 8.963, 5.991], [1.762, 10.338, 6.821], [2.645, 7.499, 6.472], [8.332, 1.097, 7.471], [2.472, 10.2, 8.265], [7.482, 9.965, 5.651], [10.321, 6.966, 8.521], [2.7, 8.77, 10.503], [4.007, 6.961, 5.783], [0.496, 5.823, 9.433], [2.872, 9.958, 12.816], [2.395, 1.121, 6.067], [9.553, 10.027, 9.426], [3.561, 3.91, 10.448], [0.201, 0.15, 7.151], [9.241, 6.435, 7.399], [7.943, 5.784, 8.091], [0.197, 2.071, 10.578], [3.154, 8.936, 8.999], [0.504, 9.224, 11.616], [3.184, 2.508, 9.779], [5.884, 4.93, 5.498], [5.682, 4.204, 22.485], [5.685, 7.705, 22.478], [8.21, 0.711, 22.679], [0.118, 7.696, 20.342], [8.207, 7.709, 22.676], [4.426, 0.704, 24.062], [5.37, 0.707, 20.33], [9.676, 4.207, 24.074], [2.956, 7.701, 22.669], [4.271, 5.945, 20.743], [6.806, 5.935, 20.72], [0.435, 0.717, 22.481], [9.28, 0.603, 18.849], [1.558, 5.952, 20.887], [4.427, 4.202, 24.068], [8.066, 2.5, 19.122], [2.909, 9.259, 19.074], [5.716, 2.456, 24.442], [9.547, 2.423, 20.564], [0.432, 4.205, 22.491], [9.676, 7.708, 24.063], [8.062, 5.966, 18.828], [0.106, 4.236, 20.34], [3.276, 2.45, 24.497], [1.606, 9.568, 20.67], [9.554, 9.48, 20.694], [0.468, 9.459, 24.425], [6.768, 0.664, 18.869], [1.844, 9.455, 22.958], [0.434, 7.703, 22.481], [2.96, 0.708, 22.672], [3.277, 9.452, 24.483], [9.572, 5.985, 20.509], [0.236, 0.73, 20.369], [5.478, 4.227, 20.344], [7.871, 6.054, 16.951], [8.526, 5.963, 24.496], [9.679, 0.709, 24.066], [5.687, 0.715, 22.483], [1.84, 2.455, 22.971], [1.531, 4.281, 18.887], [5.716, 9.456, 24.43], [4.328, 2.488, 20.516], [7.092, 5.957, 22.968], [2.874, 2.609, 19.071], [8.208, 4.208, 22.688], [4.034, 4.335, 18.813], [3.278, 5.958, 24.494], [5.456, 7.637, 20.38], [7.095, 9.459, 22.966], [1.604, 2.37, 20.752], [1.528, 7.597, 18.861], [8.043, 9.42, 19.299], [6.841, 2.464, 20.811], [4.425, 7.702, 24.058], [1.84, 5.952, 22.97], [8.529, 9.458, 24.494], [2.824, 5.929, 19.334], [0.466, 5.959, 24.442], [7.092, 2.459, 22.973], [4.35, 9.39, 20.529], [4.041, 7.555, 18.781], [6.826, 9.455, 20.882], [6.739, 4.068, 18.768], [9.234, 4.187, 18.82], [6.746, 7.849, 18.858], [9.254, 7.812, 18.789], [1.209, 0.986, 18.405], [8.528, 2.457, 24.502], [5.716, 5.956, 24.434], [0.468, 2.454, 24.445], [2.956, 4.204, 22.685], [2.824, 0.767, 16.361], [10.082, 0.906, 17.035], [3.785, 0.67, 18.859], [2.007, 2.364, 13.34], [6.341, 7.846, 11.432], [2.668, 4.97, 12.63], [10.314, 7.244, 16.221], [8.783, 2.2, 16.912], [6.57, 3.944, 15.974], [3.233, 2.435, 17.001], [9.373, 9.908, 16.399], [5.573, 7.742, 16.365], [1.089, 1.092, 15.695], [2.857, 9.521, 17.005], [5.226, 8.978, 14.001], [7.789, 0.061, 14.061]]}, "structure_after_r2SCAN": {"cell_angstrom": [10.5, 10.5, 30.0], "elements": "Si Si O O O O O Si O O Si O O O Si O O O Si O O Si Si O O O O Si O O O O Si O Si O Si O Si O O O O O Si O Si Si Si O O Si Si O O O O O O Si O O O O O Si O Si Si O Si O O O O Hf O Hf Hf Hf O O O O O O Hf Hf Hf O O O Hf Hf Hf O O O O O Hf O O O O Hf Hf O O Hf O Hf O O O Hf Hf O O O Hf Hf O O Hf O Hf Hf O Hf O Hf O O O O O O O O O O O O Nb Nb O Rb Rb O Rb O Rb O O Rb O O O Rb", "tags": "0001110101000000110010010001101100011110110111111000000001011011000101102221221221121121121221121121222211112222121212121211112221221111111122221111111111111111", "positions_angstrom": [[7.484, 8.54, 6.463], [7.099, 0.85, 6.451], [1.597, 6.34, 6.12], [5.258, 0.464, 12.34], [5.374, 4.399, 12.342], [8.352, 9.568, 11.886], [4.735, 9.194, 9.129], [1.936, 8.806, 11.905], [6.748, 2.186, 5.585], [10.32, 0.855, 11.484], [2.865, 2.581, 6.588], [6.34, 3.605, 7.695], [8.898, 7.745, 6.509], [1.711, 3.65, 6.151], [1.023, 4.974, 6.762], [5.766, 0.5, 7.351], [4.271, 6.544, 11.132], [8.075, 4.514, 12.196], [5.43, 6.338, 6.226], [4.28, 2.982, 5.947], [6.739, 2.393, 11.331], [6.027, 9.98, 8.601], [9.657, 0.68, 8.281], [10.376, 3.262, 11.583], [5.428, 6.012, 7.841], [2.886, 7.628, 8.077], [1.308, 4.886, 8.364], [4.048, 5.086, 11.544], [1.485, 6.217, 10.61], [9.919, 5.189, 6.57], [6.591, 0.221, 9.924], [0.068, 5.547, 12.708], [6.574, 5.019, 8.478], [10.076, 2.051, 9.076], [5.82, 3.424, 6.154], [1.883, 2.126, 10.463], [5.753, 1.138, 10.971], [4.037, 0.489, 14.652], [1.581, 6.042, 12.218], [6.456, 7.503, 5.796], [4.426, 1.573, 10.171], [9.673, 5.217, 10.185], [7.07, 8.876, 8.011], [1.947, 7.466, 12.859], [6.683, 3.997, 11.477], [6.59, 4.762, 10.055], [9.621, 4.665, 11.698], [4.318, 10.011, 13.342], [9.643, 9.909, 11.095], [3.097, 2.569, 8.187], [2.08, 8.963, 5.991], [1.762, 10.338, 6.821], [2.645, 7.499, 6.472], [8.332, 1.097, 7.471], [2.472, 10.2, 8.265], [7.482, 9.965, 5.651], [10.321, 6.966, 8.521], [2.621, 8.743, 10.465], [4.007, 6.961, 5.783], [0.499, 5.82, 9.43], [2.78, 9.93, 12.718], [2.395, 1.121, 6.067], [9.518, 10.032, 9.427], [3.698, 4.038, 10.33], [0.201, 0.15, 7.151], [9.241, 6.435, 7.399], [7.943, 5.784, 8.091], [0.273, 2.069, 10.559], [3.154, 8.936, 8.999], [0.373, 8.939, 11.57], [3.266, 2.607, 9.767], [5.884, 4.93, 5.498], [5.956, 3.879, 22.022], [5.958, 7.38, 22.016], [8.484, 0.386, 22.217], [0.357, 7.346, 19.904], [8.481, 7.384, 22.214], [4.7, 0.379, 23.6], [5.683, 0.378, 19.866], [9.949, 3.882, 23.612], [3.23, 7.376, 22.207], [4.53, 5.628, 20.299], [7.055, 5.625, 20.241], [0.709, 0.392, 22.018], [9.452, 0.384, 18.519], [1.808, 5.637, 20.444], [4.701, 3.877, 23.605], [8.327, 2.204, 18.718], [3.105, 8.91, 18.612], [5.99, 2.131, 23.98], [9.807, 2.134, 20.178], [0.705, 3.88, 22.029], [9.95, 7.383, 23.601], [8.318, 5.628, 18.368], [0.355, 3.92, 19.904], [3.55, 2.125, 24.034], [1.861, 9.23, 20.249], [9.805, 9.129, 20.167], [0.741, 9.134, 23.963], [6.97, 0.361, 18.357], [2.118, 9.13, 22.496], [0.708, 7.378, 22.018], [3.234, 0.383, 22.209], [3.551, 9.127, 24.021], [9.803, 5.636, 20.089], [0.464, 0.388, 19.949], [5.729, 3.917, 19.884], [8.148, 5.706, 16.483], [8.8, 5.638, 24.033], [9.953, 0.384, 23.603], [5.96, 0.39, 22.02], [2.114, 2.13, 22.508], [1.777, 4.005, 18.458], [5.989, 9.131, 23.967], [4.617, 2.125, 19.963], [7.366, 5.632, 22.505], [3.112, 2.372, 18.586], [8.481, 3.883, 22.226], [4.294, 4.043, 18.338], [3.551, 5.632, 24.031], [5.727, 7.344, 19.905], [7.368, 9.134, 22.504], [1.87, 2.023, 20.245], [1.761, 7.257, 18.423], [8.32, 9.065, 18.716], [7.106, 2.141, 20.365], [4.698, 7.377, 23.595], [2.113, 5.627, 22.508], [8.802, 9.133, 24.032], [3.08, 5.626, 18.902], [0.74, 5.634, 23.979], [7.366, 2.134, 22.51], [4.606, 9.137, 19.985], [4.286, 7.234, 18.349], [7.102, 9.137, 20.375], [6.984, 3.754, 18.312], [9.502, 3.848, 18.36], [6.982, 7.513, 18.354], [9.513, 7.412, 18.347], [1.323, 0.375, 17.938], [8.802, 2.132, 24.039], [5.989, 5.631, 23.972], [0.742, 2.129, 23.982], [3.23, 3.879, 22.223], [2.88, 0.373, 16.181], [10.171, 0.42, 16.661], [3.884, 0.37, 18.154], [1.942, 2.37, 13.529], [6.52, 7.766, 11.32], [2.709, 4.925, 12.574], [10.586, 7.019, 15.8], [9.007, 1.803, 16.424], [6.95, 3.607, 15.484], [3.009, 2.202, 16.561], [9.193, 9.434, 16.378], [5.65, 7.232, 15.886], [1.121, 0.445, 15.358], [3.0, 9.039, 16.557], [5.135, 8.728, 13.677], [7.486, -0.203, 14.259]]}, "run_times": ["melt and quench of 2 cells with the learned potential PET-MAD, 64 runs (160 atoms): 2,134 to 6,205 s each on 4 vCPUs (AMD EPYC, Intel Xeon).", "r²SCAN relaxation, 126 runs (160 atoms): 122 to 906 s each on 16 vCPUs (AMD EPYC, Intel Xeon).", "HSE06 single point, 4 runs (160 atoms): 405 to 897 s each on 16 vCPUs (AMD EPYC, Intel Xeon)."]}